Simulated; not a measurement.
{"material": "P6/mmm LaCu₂(10-10) on I4₁/amd Mo₂N(100)", "family": "joints between two conductors", "design": {"substrate": "Mo2N", "film": "LaCu2", "fit": 1}, "method": "One abrupt interface between two stoichiometric slabs in vacuum, at 0 K, with the film strained to the substrate. Indices are on the axes of each space group's standard setting. Each crystal was relaxed beforehand in r²SCAN+rVV10 in VASP. The learned potential PET-MAD ranked its faces and endings, and with D3 chose the arrangement, and but for magnetic metals and some other magnets set the film's thinning and inner displacements and each slab's far face, which DFT holds as they are. r²SCAN+rVV10 in our DFT code (PAW, 480 eV, dipole correction) relaxed up to 6 Å on each side of the interface, and the same atoms of each slab alone, for up to three pairs of endings. The values are those of the pair with the highest work of separation less the cost of its two cuts, which is the potential's less what the bare slabs gain in DFT.", "check_against_measurements": {"summary": "The works were compared with published values for 30 pairs. The 6 pairs of solid elements, whose values rest on estimated surface energies, were 0.27 J/m² off (root mean square), but the 24 of a metal on a carbide, nitride or boride, mostly measured as liquid drops and then raised by 28% (the median by which the solid metals' calculated surface energies exceed their liquids' measured surface tensions), were 1.3 J/m² too high on average, and their differences hardly beat predicting none (1.15 against 1.26 J/m²). The work functions of 41 faces, nearly all of elements, were 0.31 eV off, and 0.11 eV too low on average. Works between other compounds, and the distance, are unchecked. About a fifth of the library was added after this comparison: most of its magnets, ordered alloys and semimetals, every crystal of over 24 atoms, and those with Pr, Nd or a noble gas.", "properties": {"work of separation": {"bar": "missed, with an error in a change of 1.18 J/m², against a bar of 0.45 and 1.44 for predicting no change", "least_change_taken_as_resolved": "1.45 J/m²"}, "contact potential": {"bar": "missed, with an error in a change of 0.41 eV, against a bar of 0.30 and 0.82 for predicting no change", "least_change_taken_as_resolved": "0.45 eV"}}}, "warnings": ["Nothing tests how far the two crystals would react in time, or whether this interface could be grown. Other faces, endings or oxygen contents can give very different values."], "substrate": {"formula": "Mo2N", "space_group": "I4_1/amd", "lattice_lengths_A": [4.255, 4.255, 7.913], "face": "(100)", "cells_in_the_ending": 1, "outer_planes_before_relaxing": "Mo₄N₂, Mo₄N₂ at 2.1 Å", "on_the_relaxed_bare_face": "each element's outermost atom lies at a depth of 0.0 Å for N and 0.3 Å for Mo", "bare_work_function_eV": 4.02}, "film": {"formula": "LaCu2", "space_group": "P6/mmm", "lattice_lengths_A": [4.283, 4.283, 3.848], "face": "(10-10)", "cells_in_the_ending": 1, "outer_planes_before_relaxing": "Cu, La at 1.2 Å, Cu at 2.5 Å", "on_the_relaxed_bare_face": "each element's outermost atom lies at a depth of 0.0 Å for Cu and 1.2 Å for La", "note": "The lattice lengths are the unstrained crystal's, and the bare levels the strained film's.", "bare_work_function_eV": 4.09}, "fit": "2 cells of LaCu₂(10-10) on 1 of Mo₂N(100), with [1-210] along [010], in 33.7 Å² and 60 atoms; the film is strained by +2.8% and −0.7% in the plane and −0.8% along its normal", "values": {"work_of_separation_J_per_m2": 3.5, "shortest_distance_across_A": 1.92, "contact_potential_eV": 0.07}, "standard_errors": {}, "definitions": {"work_of_separation_J_per_m2": "The energy to part the interface into two relaxed slabs, with the film still strained.", "shortest_distance_across_A": "The shortest distance between an atom of the substrate and one of the film.", "contact_potential_eV": "The film's work function less the substrate's, on the bare faces that join."}, "search": ["the learned potential PET-MAD, with D3's dispersion, relaxed 30 placings of 3 pairs of endings, and has a work of separation of 3.44 J/m² for this one", "Mo₂N ends, before relaxing and in one cell of its face, in Mo₄N₂, Mo₄N₂ at 2.1 Å", "LaCu₂ ends, before relaxing and in one cell of its face, in Cu, La at 1.2 Å, Cu at 2.5 Å"], "other_endings": ["in the same DFT with LaCu₂ ending in Cu, Cu at 1.2 Å, La at 2.5 Å, which ranks 0.77 J/m² behind: contact potential +0.08 eV and work of separation 2.71 J/m², with a bare work function of 4.10 eV for LaCu₂ and Cu–N nearest across (its joined cell's furthest atom, of Cu, moved 0.24 Å)", "in the same DFT with LaCu₂ ending in La, Cu at 1.2 Å, Cu at 2.5 Å, which ranks 1.39 J/m² behind: contact potential −1.25 eV and work of separation 2.16 J/m², with a bare work function of 2.77 eV for LaCu₂ and La–N nearest across (its joined cell's furthest atom, of N, moved 0.20 Å)"], "bonding": "shortest distance across 1.92 Å (Cu–N, the film's atom first); contacts within 1.17 times their covalent radii and 0.7 Å of both atoms' shortest: Cu–N 3.0 per nm² at 1.92 Å, Cu–Mo 11.9 per nm² at 2.54–2.76 Å, La–N 3.0 per nm² at 2.65 Å, La–Mo 5.9 per nm² at 3.44–3.48 Å", "structure": {"cell_A": [[4.255, 0.0, 0.0], [0.0, 7.913, 0.0], [0.0, 0.0, 40.32]], "symbols": "Mo Mo Mo Mo N N Mo Mo Mo Mo N N Mo Mo Mo Mo N N Mo Mo Mo Mo N N Mo Mo Mo Mo N N Mo Mo Mo Mo N N Cu La Cu Cu La Cu Cu La Cu Cu La Cu Cu La Cu Cu La Cu Cu La Cu Cu La Cu", "substrate_atoms": 36, "positions_from_the_learned_potential_A": [[2.13, 5.97, 7.52], [4.25, 7.86, 7.52], [0.0, 3.79, 7.62], [2.13, 2.14, 7.63], [4.25, 5.77, 7.23], [2.13, 0.15, 7.23], [0.0, 1.75, 9.62], [2.13, 4.18, 9.61], [2.13, 7.83, 9.48], [4.25, 6.0, 9.48], [2.13, 2.04, 9.61], [0.0, 3.88, 9.61], [2.13, 5.81, 11.72], [0.0, 0.13, 11.72], [0.0, 3.86, 11.71], [2.13, 2.08, 11.71], [4.25, 5.95, 11.63], [2.13, 7.89, 11.63], [4.25, 1.82, 13.77], [2.13, 4.11, 13.78], [2.13, 7.84, 13.77], [4.25, 5.99, 13.77], [2.12, 2.01, 13.88], [4.25, 3.9, 13.83], [2.13, 5.77, 15.89], [0.0, 0.21, 15.88], [0.01, 3.93, 15.94], [2.13, 2.07, 16.03], [4.25, 6.03, 15.89], [2.13, 7.88, 15.91], [4.26, 1.85, 17.96], [2.12, 4.12, 17.95], [2.12, 7.83, 17.96], [0.0, 6.04, 17.93], [2.13, 2.0, 18.23], [4.24, 3.95, 18.07], [2.11, 0.03, 33.09], [4.24, 5.96, 31.96], [2.11, 0.04, 30.73], [4.24, 0.04, 29.55], [2.12, 5.97, 28.32], [4.24, 0.04, 27.09], [2.12, 0.04, 25.87], [4.24, 5.98, 24.67], [2.12, 0.06, 23.42], [4.25, 0.09, 22.19], [2.12, 6.01, 20.98], [4.25, 7.86, 19.74], [2.11, 3.99, 33.09], [4.24, 2.01, 31.96], [2.11, 3.99, 30.73], [4.24, 3.99, 29.55], [2.12, 2.02, 28.32], [4.24, 3.99, 27.09], [2.12, 3.99, 25.87], [4.24, 2.0, 24.66], [2.12, 3.97, 23.45], [4.25, 3.96, 22.28], [2.13, 1.98, 20.85], [0.0, 4.11, 19.95]], "relaxed_positions_A": [[2.13, 5.97, 7.52], [4.25, 7.86, 7.52], [0.0, 3.79, 7.62], [2.13, 2.14, 7.63], [4.25, 5.77, 7.23], [2.13, 0.15, 7.23], [0.0, 1.75, 9.62], [2.13, 4.18, 9.61], [2.13, 7.83, 9.48], [4.25, 6.0, 9.48], [2.13, 2.04, 9.61], [0.0, 3.88, 9.61], [2.13, 5.81, 11.72], [0.0, 0.13, 11.72], [0.0, 3.86, 11.71], [2.13, 2.08, 11.71], [4.25, 5.95, 11.63], [2.13, 7.89, 11.63], [4.26, 1.86, 13.81], [2.13, 4.05, 13.8], [2.13, 7.83, 13.78], [4.26, 6.01, 13.77], [2.13, 1.98, 13.84], [4.25, 3.94, 13.8], [2.13, 5.81, 15.9], [-0.0, 0.15, 15.91], [0.0, 3.88, 15.94], [2.13, 2.07, 16.0], [4.26, 5.96, 15.95], [2.13, 7.9, 15.97], [4.26, 1.83, 18.0], [2.13, 4.13, 18.01], [2.13, 7.73, 18.04], [0.0, 6.06, 18.01], [2.13, 1.97, 18.15], [4.26, 3.94, 18.0], [2.11, -0.01, 33.18], [4.24, 5.92, 32.05], [2.12, -0.01, 30.81], [4.25, -0.01, 29.64], [2.12, 5.93, 28.4], [4.25, -0.01, 27.18], [2.12, -0.01, 25.95], [4.25, 5.93, 24.71], [2.13, 0.04, 23.48], [4.25, 0.05, 22.25], [2.13, 5.95, 20.98], [4.26, 7.87, 19.79], [2.11, 3.94, 33.18], [4.24, 1.96, 32.05], [2.12, 3.95, 30.81], [4.25, 3.95, 29.64], [2.12, 1.97, 28.4], [4.25, 3.95, 27.18], [2.12, 3.95, 25.95], [4.25, 1.97, 24.71], [2.13, 3.91, 23.5], [4.25, 3.93, 22.28], [2.13, 1.96, 20.81], [0.0, 4.03, 19.91]], "largest_force_eV_per_A": 0.038}, "run_times": ["structure search with the learned potential PET-MAD and D3 (60 atoms): 85 s on 16 vCPUs (Intel Xeon).", "r²SCAN+rVV10 relaxation of a slab in our DFT code, 6 runs (24 to 60 atoms): 40 to 355 s each on 16 vCPUs (AMD EPYC, Intel Xeon).", "r²SCAN+rVV10 single point of a slab in our DFT code, 6 runs (24 to 60 atoms): 39 to 202 s each on 16 vCPUs (Intel Xeon).", "r²SCAN+rVV10 relaxation of a slab in our DFT code (24 atoms): 218 s on 16 vCPUs (Intel Xeon).", "r²SCAN+rVV10 single point of a slab in our DFT code (24 atoms): 127 s on 16 vCPUs (Intel Xeon)."]}